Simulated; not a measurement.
{"formula": "SrO", "space_group": "Fm-3m", "property": "point defect", "of": {"defect": "Li on Sr's site"}, "method": {"name": "DD-RSH-CAM supercell at one k-point, with the atoms held where r²SCAN left them after a search in PBEsol (or, for a state with two separate holes, where PBEsol+U then moved them), and corrected for its size", "program": "VASP 6.6.1, with our DFT code for the band gap and the permittivities, and pydefect 0.10.1 for the correction", "known_error": "Four deep acceptors' levels were 0.4 to 1.2 eV deeper than measured. No level for a second hole on a separate O was checked against measurement."}, "notes": ["Charges from +1 to −1 were calculated, in a supercell of 54 atoms whose images lie 10.9 Å apart. There, at one mean-value k-point, away from Γ, VASP relaxed eight defect structures with PBEsol, and then, with r²SCAN, the best at each charge that the defect held. A relaxation stops, often at its first step in the second functional, once it is predicted to gain under 4 meV more in the first or 8 meV in the second, and that gain is counted. One that runs out of steps may have up to 50 meV left. The size correction (after Kumagai and Oba) uses a static permittivity of 17.0.", "The remaining notes are on the crystal's structure and ground state.", "The gap in r²SCAN is typically 20 to 30% too narrow, by our tests."], "caution": "Some of these results are doubtful; see the notes after them.", "structure": {"cell": {"a": 5.16}, "sites": [["Sr", "4a", 0, 0, 0], ["O", "4b", 0.5, 0.5, 0.5]], "relaxed_in": "r²SCAN", "starting_structure": "a measured one from the Crystallography Open Database"}, "values": {"host_band_gap_eV": 6.39, "stable_charges": [1, 0, -1], "further_charges_may_be_stable": true, "transition_levels": [{"charges": "+1/0", "above_valence_band_eV": 1.72, "below_conduction_band_eV": 4.67}, {"charges": "0/-1", "above_valence_band_eV": 1.95, "below_conduction_band_eV": 4.44}]}, "ground_state": {"method": "r²SCAN", "program": "our DFT code", "energy_above_hull_meV_per_atom": 0, "magnetic_order": "none"}, "notes_on_the_results": {"notes": ["VASP then ran DD-RSH-CAM on three of the defect's structures and on the perfect cell, with the atoms held. Those are the states that were stable in r²SCAN or might become so, and the hybrid hasn't tested any other charge. The valence-band top is the perfect cell's highest level, moved by r²SCAN's step from its k-point to the true top, and the gap of 6.4 eV is DD-RSH-CAM's by our DFT code. DD-RSH-CAM's share of exact exchange falls from 100% at short range to 28% at long range, which is the inverse of the crystal's electronic permittivity, and is half way between at 0.3 Å.", "At a charge of +1, DD-RSH-CAM was also run on a state with two holes on separate O atoms and parallel spins, which PBEsol and r²SCAN seldom keep. For its structure, VASP relaxed the state at a charge of 0 in PBEsol with a Hubbard U of 7 eV on O's 2p shell. It then started a second hole on each of two likely O atoms nearby, in turn, and kept the lowest result. The atoms' moves as that hole settled were added to the structure that the hybrid has at 0, and the atoms were held there. No energy here includes the U. With its holes 3.8 Å apart, and 2.7 and 2.8 Å from the defect, it lies 0.59 eV below the search's own state at a charge of +1, and so is the one that counts. The search's state has no spin, and holds both holes in an O–O bond of 1.55 Å, a peroxide. The search may have missed a peroxide on another pair of O atoms that is lower than either state. That would put the second hole's level further above the valence-band top, and could leave the charge between the two levels unstable. The separate holes were calculated on no other pair of O atoms, nor with opposed spins, so a state with two holes may lie lower than any here. Nor was a third hole started on a further O, which might add a level.", "As the Fermi level rises through the gap, the defect's charge goes from +1 to 0, then −1. (+1/0) lies 1.72 eV above the valence-band top and 4.67 eV below the conduction-band bottom. (0/−1) lies 1.95 eV above the valence-band top and 4.44 eV below the conduction-band bottom.", "Counting from the valence-band top, the study from r²SCAN's energies, in HSE06's gap of 4.8 eV, has (0/−1) at 0.96 eV. That puts (0/−1) 3.84 eV below HSE06's conduction-band bottom. That study's energy at a charge of 0 isn't plain r²SCAN's, whose self-interaction tends to spread a carrier. The trapped hole's energy is taken from its orbital, as calculated in the same structure without that carrier.", "At a charge of −1, it has 4 O at 2.12 to 2.74 Å, where Sr had 6 O at 2.58 Å, and lies 0.6 Å off the site. At a charge of 0, with one unpaired electron and 89% of the atoms' spin on one O, it has 3 O at 2.12 to 2.17 Å, where Sr had 6 O at 2.58 Å, and lies 0.7 Å off the site. At a charge of +1, with two unpaired electrons and 90% of the atoms' spin on two O, it has 3 O at 2.10 to 2.14 Å, where Sr had 6 O at 2.58 Å, and lies 0.8 Å off the site.", "With self-interaction taken out, the study in r²SCAN traps a hole 0.96 eV from the valence-band top, at a charge of 0. Methods can differ by half an eV or more on such a carrier, even on one structure.", "Except in the state with two separate holes, each charge's spin was chosen in PBEsol, at a k-point that splits degenerate levels, so a higher one may be the true one. Places off the site weren't searched at a charge of −1, and so small an ion may lie lower at one. Only the nearest neighbours are listed, so longer bonds may be left out.", "The charge 0 is stable by only 0.11 eV, which is within this method's error, so it may not be stable at all. In our tests on nine oxides of Zn, Cd or main-group metals, DD-RSH-CAM's gap was always wider than the measured one, by 0.7 eV on average. So this gap may be too wide, and levels may lie nearer one edge or both than is given.", "The remaining notes are on the crystal's structure and ground state.", "Learned potentials relaxed some other structures of this formula and put them higher, and DFT didn't calculate them, so one may still be lower."]}, "run_times": {"this_property": ["Our DFT code, r²SCAN DFPT permittivity and Born charges with their ground state (2 atoms, 7×7×7 k-mesh, 7×7×7 k-mesh for the density and further k-points of its own for the field's response): 2 s on 4 vCPUs (AMD EPYC).", "Our DFT code, RPA@r²SCAN dielectric matrix at one q-point with its ground state (2 atoms, 16 k-points, 308 empty bands, 150 eV screening cutoff): 1 s on 4 vCPUs (AMD EPYC).", "Our DFT code, DD-RSH-CAM single point (2 atoms, 5×5×5 k-mesh): 3 s on 16 vCPUs (AMD EPYC).", "Our DFT code, DD-RSH-CAM's screened stand-in single point with band energies (2 atoms, 5×5×5 k-mesh, bands at 2 k-points): 4 s on 16 vCPUs (AMD EPYC).", "Our DFT code, r²SCAN single point (2 atoms, 7×7×7 k-mesh): 2 s on 4 vCPUs (AMD EPYC).", "Our DFT code, HSE06 single point with band energies (2 atoms, 5×5×5 k-mesh, bands at 2 k-points): 4 s on 16 vCPUs (AMD EPYC).", "Our DFT code, r²SCAN single point with band energies (2 atoms, 8×8×8 k-mesh, bands at 4 k-points): 2 s on 4 vCPUs (AMD EPYC).", "Our DFT code, r²SCAN DFPT Γ-point phonons, permittivity and Born charges with their ground state (2 atoms, 7×7×7 k-mesh, 7×7×7 k-mesh for the density and further k-points of its own for the field's response): 7 s on 4 vCPUs (AMD EPYC).", "pydefect, finite-size charge corrections, 21 runs: 2 to 4 s each on 4 vCPUs, summing to 55 s.", "Its runs, timed or not, include those on the perfect crystal, and the semilocal search for the defect's structures."]}}